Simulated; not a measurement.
{"material": "amorphous ZrO₂", "defect": "Ce in place of Zr", "method": "These results are calculated by density functional theory, in the hybrid HSE06 unless a key names another functional. The film is modelled by 6 periodic cells, with no surface, which were chosen from 12 for a low energy and a wide gap. First the learned potential PET-MAD-S 1.6 quenched them from the melt at about 70 K/ps, with springs to keep hot anions from pairing. r²SCAN then aged each by keeping whichever of over 100 local disturbances lowered it, and r²SCAN+rVV10 relaxed it to zero stress. Plain r²SCAN then relaxed its atoms once more. Each site is a random Zr atom of a cell. The film only relaxes about the defect, and isn't melted or annealed with it, so an impurity that was there during growth may be bonded otherwise. Our plane-wave PAW DFT code relaxed each charge at fixed volume and spin, first in r²SCAN (500 eV) from distorted starts and from the neighbouring charges' structures, and then in HSE06 (450 eV) from the best of those, at Γ. Spin–orbit coupling and zero-point motion are left out. Charged cells have Kumagai and Oba's correction, and vertical levels that of Gake et al., both in our own code, with the film's dielectric constants from perturbation theory in r²SCAN, at Γ in one to three of its cells.", "known_error": "In our tests, mostly on vacancies, H and main-group guests in oxides and nitrides, a site's thermodynamic level in HSE06 moved by 0.05 eV in VASP at the same structures (root mean square), by 0.2 in a cell four times as large, and by 0.2 with 60% more starts, which moved a mean of six sites by 0.1. Most hardly moved, and a few by 1 eV or more. Those starts moved HSE06's vertical levels by 0.4 eV, and formation energies in both HSE06 and r²SCAN by 0.2, apart from two sites in Si₃N₄. Where we compared them, HSE06's gaps of such cells lay from about 1.5 eV under measured ones (SiO₂ and AlN) to about 1 over (Nb₂O₅), so whether a level near an edge is in a real film's gap isn't settled.", "check_against_measurements": "In HSE06, eleven vertical levels in amorphous oxides were 0.9 eV from measured absorption, photoemission and detrapping energies (root mean square), which misses our bar of 0.6, though an absorption also has the attraction that these leave out. The error in a change was 1.2 eV, against 2.1 for predicting none. HSE06's thermodynamic levels in two silicate glasses failed against redox potentials in melts: under 80% of pairs were in order, and changes were worse than predicting none. A melt compensates each charge and these cells don't, and the errors follow the defect's charge, by about 1 eV for each unit.", "definitions": "A level is the Fermi level at which two relaxed charges are equal in energy, whatever barrier lies between them. A vertical level keeps the atoms of its first charge, and has no attraction between electron and hole. Each method's edges are its own highest filled and lowest empty levels of the same cell with nothing added. They can be tail states, and they and the film's own traps can lie on the miscoordinated atoms that a fast quench leaves. U is the level at which a charge gains an electron less that at which it loses one. It is given only at sites where every carrier is on or beside the defect, and the spin on the Ce changes in both steps with no bond between anions made or broken, so its mean needn't be the difference of the mean levels. A carrier counts as spread if under about half of it lies in a sphere of 15 atoms' volume. So small a cell can't hold a shallow, hydrogen-like state. A state with no unpaired electron is spin-restricted. Each method has its own state of each charge, which is the lowest that it found, except that one with a spread carrier has to be 0.7 eV lower to count, and one with a carrier trapped elsewhere 0.5 eV. Charges that weren't tried can be lower, as the film itself can trap further carriers. A bond is any contact within 0.45 Å of the covalent radii's sum that no third atom bridges at over 80°. Formation energies have the Fermi level at the method's own valence edge, and exchange atoms with fcc Ce and ω-Zr. They leave out what the glass itself gained, where undoing the defect shows a gain. If the Ce held all the change, its formal valence would be the charge plus 4. An atom's spin or share is that in its Voronoi cell.", "charges_tried": ["+1", "0", "−1"], "site": "4 of 6", "place_angstrom": [2.4, 5.25, 0.23], "bonds_of_the_Zr_that_was_there_in_r2scan": "O at 1.95, O at 2.02, O at 2.03, O at 2.06, O at 2.13 Å", "the_host_cells_atoms_by_number_of_bonds_in_r2scan": {"O": {"2": 1, "3": 39, "4": 31, "5": 1}, "Zr": {"5": 1, "6": 10, "7": 18, "8": 6, "9": 1}}, "structure_before_relaxing_made_from_the_r2scan_host": {"lattice_angstrom": [[11.041, -0.107, 0.122], [-0.105, 10.782, 0.028], [0.122, 0.026, 10.953]], "positions_angstrom": {"O1": [5.51, 8.08, 8.32], "O2": [8.86, 9.59, 6.84], "O3": [7.61, 2.28, 3.08], "O4": [1.16, 2.98, 8.62], "O5": [11.15, 0.5, 3.02], "O6": [10.38, 8.75, 3.16], "O7": [1.52, 3.02, 2.98], "O8": [6.47, 6.99, 5.69], "O9": [3.62, 4.67, 4.07], "O10": [1.68, 5.75, 6.64], "O11": [10.13, 2.62, 3.97], "O12": [0.01, 10.02, 5.31], "O13": [8.97, 2.96, 6.81], "O14": [3.44, 6.19, 1.74], "O15": [5.95, 10.81, 1.0], "O16": [10.96, 1.45, 0.61], "O17": [1.36, 7.7, 2.43], "O18": [6.65, 10.37, 7.87], "O19": [3.98, 9.47, 10.57], "O20": [6.3, 4.5, 7.44], "O21": [0.98, 7.93, 10.6], "O22": [0.72, 5.46, 1.34], "O23": [4.55, 5.43, 10.55], "O24": [4.47, 9.23, 6.11], "O25": [5.47, 8.26, 1.84], "O26": [9.02, 11.32, 9.09], "O27": [6.74, 1.75, 6.03], "O28": [7.2, 5.17, 1.77], "O29": [3.93, 6.95, 5.13], "O30": [5.68, 6.32, 3.46], "O31": [2.52, 0.99, 10.52], "O32": [7.64, -1.32, 10.39], "O33": [5.76, 2.84, 0.75], "O34": [9.82, 8.29, 8.94], "O35": [1.56, 7.88, 5.03], "O36": [2.75, 9.08, 8.3], "O37": [1.91, 10.08, 1.52], "O38": [4.08, 3.5, 6.29], "O39": [7.22, 4.72, 9.86], "O40": [0.88, 5.55, 4.19], "O41": [8.94, 8.22, 0.98], "O42": [7.56, 8.13, 3.37], "O43": [6.88, 9.59, 5.28], "O44": [6.84, 4.45, 4.73], "O45": [9.06, 0.79, 5.12], "O46": [0.67, 7.89, 7.31], "O47": [8.34, 10.53, 2.71], "O48": [5.5, -0.41, 3.36], "O49": [9.83, 6.15, 10.54], "O50": [5.21, 0.97, 9.47], "O51": [3.99, 3.34, 8.91], "O52": [4.86, 1.91, 4.15], "O53": [9.47, 3.35, 9.7], "O54": [9.57, 6.08, 2.7], "O55": [1.84, 5.56, 9.3], "O56": [7.26, 2.23, 8.6], "O57": [9.19, 7.46, 5.36], "O58": [6.47, 7.07, 10.67], "O59": [8.13, 1.59, 0.54], "O60": [2.18, 0.72, 4.27], "O61": [10.13, 5.5, 7.65], "O62": [3.83, 1.21, 1.72], "O63": [4.37, 0.84, 7.04], "O64": [9.39, 4.86, 4.84], "O65": [3.43, 8.74, 3.34], "O66": [2.5, 3.34, 0.59], "O67": [1.54, 2.87, 5.88], "O68": [10.7, 0.94, 7.19], "O69": [9.55, 3.51, 1.63], "O70": [7.68, 6.7, 8.24], "O71": [0.52, 10.59, 9.18], "O72": [4.08, 5.98, 7.49], "Zr73": [10.72, 9.62, 7.65], "Zr74": [2.8, 7.58, 6.77], "Zr75": [7.3, 9.25, 1.59], "Zr76": [3.0, 2.78, 4.47], "Zr77": [8.45, 4.33, 8.25], "Zr78": [0.15, 6.69, 9.0], "Zr79": [5.44, 2.51, 7.7], "Zr80": [7.26, 0.61, 10.04], "Zr81": [8.38, 7.53, 10.12], "Zr82": [1.66, 1.44, 1.62], "Zr83": [7.89, 3.7, 0.48], "Zr84": [10.78, 4.38, 3.03], "Zr85": [10.85, 1.71, 9.5], "Zr86": [5.32, 11.05, 5.41], "Zr87": [4.04, 9.83, 1.67], "Zr88": [5.87, 1.57, 2.38], "Zr89": [5.1, 5.24, 5.52], "Zr90": [5.41, 8.26, 4.19], "Zr91": [10.85, 6.29, 5.84], "Zr92": [1.23, 9.45, 3.61], "Zr93": [1.96, 9.71, 10.28], "Zr94": [7.88, 6.15, 3.91], "Zr95": [2.4, 4.1, 7.58], "Zr96": [9.0, 9.47, 4.52], "Zr97": [5.48, 6.19, 1.32], "Zr98": [2.59, 6.54, 3.58], "Zr99": [8.26, 3.01, 4.91], "Zr100": [0.26, 1.38, 5.06], "Zr101": [9.49, 1.45, 2.2], "Zr102": [7.15, 8.35, 7.05], "Zr103": [4.1, 2.28, 10.67], "Zr104": [10.69, 7.28, 1.55], "Zr105": [8.44, 0.9, 7.16], "Zr106": [4.62, 9.93, 8.41], "Zr107": [5.67, 6.0, 8.92], "Ce108": [2.4, 5.25, 0.23]}}, "gap_in_hse06_ev": 4.98, "gap_in_r2scan_ev": 3.82, "levels": [{"charges": "+1/0", "above_valence_edge_in_hse06_ev": 0.87, "below_conduction_edge_in_hse06_ev": 4.1, "above_valence_edge_in_r2scan_ev": 0.21, "notes_on_hse06": ["Here a carrier lies mainly on the film's atoms beyond the defect's first neighbours at charge +1, in a trap that the film has anyway or that the defect made."]}, {"charges": "0/−1", "above_valence_edge_in_hse06_ev": 3.0, "below_conduction_edge_in_hse06_ev": 1.98, "above_valence_edge_in_r2scan_ev": 2.64}], "vertical_levels": [{"from_charge": "0", "to_charge": "−1", "above_valence_edge_in_hse06_ev": 4.2, "below_conduction_edge_in_hse06_ev": 0.78}, {"from_charge": "−1", "to_charge": "0", "above_valence_edge_in_hse06_ev": 1.83, "below_conduction_edge_in_hse06_ev": 3.15}], "states_in_hse06": [{"charge": "+1", "unpaired_electrons": 1, "carriers": "some trapped elsewhere in the film", "lowest_of_the_charges_tried_at_fermi_levels": "below 0.87 eV", "formation_energy_in_r2scan_ev": 0.55, "correction_included_in_hse06_ev": 0.15, "bonds_of_the_added_Ce": "O at 2.11, O at 2.14, O at 2.17, O at 2.19, O at 2.19, O at 2.87 Å", "atoms_with_most_spin": [{"atom": "O6", "spin": 0.48, "from_the_added_atom_angstrom": 5.3, "bonds": "Zr at 2.12, Zr at 2.19, Zr at 2.25 Å"}, {"atom": "O17", "spin": 0.47, "from_the_added_atom_angstrom": 3.5, "bonds": "Zr at 2.07, Zr at 2.15, Zr at 2.16 Å"}], "other_minima": [{"uncorrected_energy_over_this_in_hse06_ev": 0.35, "unpaired_electrons": 1}], "unpaired_electrons_tried_in_either_method": [1], "starts": {"HSE06": 3, "r²SCAN": 8}, "largest_force_ev_per_angstrom": 0.038, "relaxed_positions_of_atoms_that_moved_over_0.15_angstrom": {"O6": [10.5, 8.7, 3.06], "O10": [1.75, 5.71, 6.5], "O17": [1.22, 7.71, 2.51], "O24": [4.68, 9.24, 6.16], "O28": [7.1, 5.06, 1.72], "O55": [1.78, 5.59, 9.08], "O70": [7.64, 6.86, 8.24], "Zr102": [7.0, 8.46, 7.05]}}, {"charge": "0", "unpaired_electrons": 0, "lowest_of_the_charges_tried_at_fermi_levels": "above 0.87 eV and below 3.00 eV", "formation_energy_in_r2scan_ev": 0.76, "bonds_of_the_added_Ce": "O at 2.11, O at 2.14, O at 2.17, O at 2.17, O at 2.21, O at 2.89 Å", "unpaired_electrons_tried_in_either_method": [0], "starts": {"HSE06": 1, "r²SCAN": 8}, "largest_force_ev_per_angstrom": 0.023, "relaxed_positions_of_atoms_that_moved_over_0.15_angstrom": {"O28": [7.11, 5.04, 1.7], "O55": [1.78, 5.57, 9.1], "Zr94": [7.93, 6.21, 4.06]}}, {"charge": "−1", "unpaired_electrons": 1, "carriers": "on or beside the defect", "lowest_of_the_charges_tried_at_fermi_levels": "above 3.00 eV", "formation_energy_in_r2scan_ev": 3.4, "correction_included_in_hse06_ev": 0.0, "bonds_of_the_added_Ce": "O at 2.23, O at 2.26, O at 2.28, O at 2.29, O at 2.32, O at 2.90 Å", "atoms_with_most_spin": [{"atom": "Ce108", "spin": 0.99}], "unpaired_electrons_tried_in_either_method": [1], "starts": {"HSE06": 1, "r²SCAN": 8}, "largest_force_ev_per_angstrom": 0.024, "relaxed_positions_of_atoms_that_moved_over_0.15_angstrom": {"O10": [1.78, 5.69, 6.4], "O14": [3.57, 6.24, 1.87], "O22": [0.5, 5.46, 1.38], "O23": [4.73, 5.44, 10.55], "O24": [4.62, 9.26, 6.17], "O28": [7.05, 4.95, 1.68], "O33": [5.77, 2.69, 0.62], "O55": [1.79, 5.67, 8.92], "O66": [2.5, 3.19, 0.66], "O70": [7.67, 6.85, 8.24], "Zr94": [7.92, 6.22, 4.11], "Ce108": [2.35, 5.38, 0.14]}}]}